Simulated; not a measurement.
{"formula": "AgZnCr4Se8", "space_group": "F-43m", "property": "vacancy", "of": {"defect": "Zn vacancy", "charge": 0}, "method": {"name": "r²SCAN supercell, relaxed in a fixed cell", "program": "dft", "known_error": "In 25 pure metals the vacancy's energy was 0.3 eV from the measured one on average and up to 1.1 eV off; no alloy or metallic compound was checked, and of magnetic compounds only two oxides, whose O vacancies were 0.3 and 0.9 eV too high."}, "notes": ["It is in a ferromagnetic supercell of 56 atoms that repeats every 10.6 Å.", "In the compound the chemical potential of Zn is at most its element's, and wherever it is lower, the vacancy costs less by as much.", "The remaining notes are on the crystal's structure and ground state.", "Without a U, r²SCAN can turn an insulating sulfide or selenide with moments into a metal, as r²SCAN did GaV₄S₈ in our tests, though most such metals had no gap in HSE06 either.", "r²SCAN can give a metal moments that are too large, or that the real one lacks, and can choose the wrong order."], "structure": {"cell": {"a": 10.609}, "sites": [["Ag", "4a", 0, 0, 0], ["Zn", "4c", 0.25, 0.25, 0.25], ["Cr", "16e", 0.6259, 0.6259, 0.6259], ["Se", "16e", 0.3844, 0.3844, 0.3844], ["Se", "16e", 0.8618, 0.8618, 0.8618]], "relaxed_in": "r²SCAN", "starting_structure": "a guess, made by putting other elements into another crystal's structure, and relaxing or resizing it with learned potentials"}, "values": {"formation_energy_with_its_atom_put_in_its_element_eV": 2.48, "the_same_with_no_atom_moved_eV": 2.59, "element_as": "hcp Zn (space group P6_3/mmc)", "change_of_net_moment_muB": -1.4}, "ground_state": {"method": "r²SCAN", "program": "dft", "energy_above_hull_meV_per_atom": 6, "magnetic_order": "ferromagnetic"}, "notes_on_the_results": {"notes": ["Relaxing moves the nearest atoms: 4 Se by 0.01 Å outwards.", "A learned potential (PET-OMat) gave DFT its first guess, and found no other low minimum by pushing the atoms around this vacancy.", "The remaining notes are on the crystal's structure and ground state.", "The ground state's Fermi level lies about 0.3 eV below a gap of about 0.8 eV, with 1 hole between them for every 14 atoms."]}, "run_times": {"this_property": ["The learned potential PET-OMat, relaxations of a supercell with a vacancy (55 atoms, 1 defect position): 38 s on 16 vCPUs (AMD EPYC).", "r²SCAN relaxation in a fixed cell, 2 runs (3×3×3 k-mesh, spin-polarised, 4 steps): 71 s (55 atoms) and 2.8 min (56 atoms) on 16 vCPUs (Intel Xeon).", "r²SCAN single point, 3 runs (spin-polarised): from 23 s (14 atoms, 8×8×8 k-mesh) to 2.2 min (55 atoms, 128 k-points) on 16 vCPUs (Intel Xeon), summing to 3.8 min.", "r²SCAN single point (14 atoms, 108 k-points, spin-polarised): 32 s on 4 vCPUs (Intel Xeon).", "Together these used 2.3 vCPU-hours.", "Its runs, timed or not, include those on the perfect crystal, but not any shared ones behind its element's energy."]}}